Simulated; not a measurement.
{"fragment": "Ru(dmpd)2", "formula": "RuC14H22", "covered_by": "NH*, 6 in the cell, or 3.8 a nm²", "abbreviations": {"dmpd": "2,4-dimethylpentadienyl, C7H11"}, "face": "Ru(0001)", "about": "Part of a network of reactions for the thermal atomic layer deposition of Ru on itself. The slab was cut from the crystal at rev-vdW-DF2's lattice (a = 2.711, c = 4.276 Å), and is 6.4 Å thick, with its lowest 50% of atoms held. In rev-vdW-DF2's tests of this slab with Cl, CO and an adatom, a finer k-mesh than the energies' moved an energy of adsorption by up to 0.01 eV (0.5%), a wider cell (where the site was the same) by 0.01 eV (0.6%), and more held layers by 0.07 eV (3.3%), where the percentages are of those energies' mean size.", "method": "Plane-wave PAW DFT in our DFT code. rev-vdW-DF2 made the structures and vibrations, from starts that learned potentials proposed, and r²SCAN+rVV10, optB88-vdW and RPBE are single points on those structures. optB88-vdW is close kin to rev-vdW-DF2, so their agreement shows little. RPBE has no dispersion, so it binds large fragments too weakly, to the slab and to each other. A star marks what is adsorbed. Energies are electronic, with no zero-point energy unless they say so. PET-MAD ran with D3 dispersion. The slab is Ru100, with its lowest 50 atoms held, in a cell of 1.59 nm² by 27.5 Å, with a dipole correction. Its k-mesh is 2×2 shifted for structures and 3×3 shifted for energies, which are extrapolated from a Gaussian smearing of 0.2 eV. Each energy had a search for lower electronic states. rev-vdW-DF2's also tested for a magnet, and the other methods have spin only where it found one. In a bond or a structure the slab's atoms are marked (s) and the layer's (l), and z is from the slab's highest atom under the layer alone. Atoms count as bonded within 1.22 times the sum of their covalent radii plus 0.1 Å, and hollows of different stacking aren't told apart. Wavenumbers are with the slab held still, so by the reduced mass the stretch of a bond to one of its atoms is too low, by up to about half where that atom is much the lighter. The layer is held still too, so the stretch of a heavy atom's bond to one of its light atoms can be several times too low. The layer's copies are spectators, and whatever the equation names is added to them. Every structure has that same count, which stay whole on the slab but are arranged anew, and its energy is taken against the layer alone, as its own search arranged it, which needn't be the lowest way. What is added can squeeze the spectators into the rest of a small cell, which can cost more than on a wide face at this coverage. Only a metal atom that is added, bare or in a complex, may bond to spectators, and not if one of its ligands is their like. Any other bond to one counts as another species, and so as another step. Whether such a layer would form, or last at a process's temperature, isn't tested here.", "the_layer_alone_in_rev-vdW-DF2": {"copies_by_their_bonds": {"N to 3 Ru": 6}}, "known_errors": ["Against 9 binding energies of H, O and small molecules on Ru, Rh and Ir, derived from measurements, the mean absolute error was 0.33 eV (29% of the mean size) in rev-vdW-DF2, 0.49 (43%) in r²SCAN+rVV10, 0.33 (29%) in optB88-vdW and 0.29 (25%) in RPBE. In rev-vdW-DF2, all of them were too strong. RPBE's error is mostly that of NH₃ and two alkanes, which it binds too weakly or not at all. In rev-vdW-DF2, 7 differences between them of over 0.2 eV (0.61 on average) were 25% off, and 100% had the right sign. So rev-vdW-DF2 missed our pass mark (0.2 eV and 25%, with differences under 50% off and 85% right in sign). Trends between faces are barely tested. No measured case had a halogen, a precursor or a large ligand, or was on Mo or a compound.", "In all 26 whole reactions that were checked against tabulated enthalpies (of metal halides, carbonyls and RuO₄), all four methods put the way from the gaseous precursor to the film too far uphill, by a mean 1.6 to 1.9 eV a molecule (47% to 57% of the mean size). Their spread doesn't show this error, and how it's shared among the steps is unknown.", "That check is of clean faces. Among spectators only two values were checked, water's binding among O on Ru and CO's barrier to burning among O on Rh (with 0.44 of a layer, against the measured 0.5), and the mean absolute error was 0.18 eV (20% of the mean size) in rev-vdW-DF2, 0.33 (37%) in r²SCAN+rVV10, 0.18 (21%) in optB88-vdW and 0.27 (30%) in RPBE. These are too few for a pass.", "A lower arrangement may exist. A fragment that is no step's reactant has seldom had such a start.", "Of 161 random states and tops on covered faces, a search twice as long from another seed found one lower by over 0.1 eV for 29 (18%), by 1.12 eV at most, and only a higher one for 25. It found one for 1 of the 2 that had none.", "In 14 random cases with no spin in the narrower cells, VASP's r²SCAN+rVV10 gave the saddles' heights over their two ends within 0.008 eV of this program's on average (1.0% of their mean size), and 0.04 eV at worst."], "search": "The learned potential PET-MAD relaxed 56 starts, and then 48 changes to the lowest. The starts brought the free molecule down onto the layer or into a hole in it, or took its poses from the clean face, so a lower form may lie behind a barrier. One more had DFT's state on the clean face, held while the spectators settled. Another learned potential relaxed the lowest again. DFT relaxed 6 of the proposed structures.", "reaction": "Ru(dmpd)2(g) → Ru(dmpd)2*", "its_energy_eV": {"covered": {"rev-vdW-DF2": -0.72, "r²SCAN+rVV10": -1.14, "optB88-vdW": -0.74, "RPBE": 1.71, "range": "2.85 eV, 265% of their mean size (0.42 eV without RPBE)", "signs": "differ, but only by RPBE's"}, "clean": {"rev-vdW-DF2": -1.45, "r²SCAN+rVV10": -1.95, "optB88-vdW": -1.42, "RPBE": 0.96}}, "rise_from_the_clean_face_eV": {"rev-vdW-DF2": 0.73, "r²SCAN+rVV10": 0.81, "optB88-vdW": 0.68, "RPBE": 0.75, "range": "0.13 eV, 18% of their mean size (0.13 eV without RPBE)", "signs": "agree"}, "in_rev-vdW-DF2": {"bonded": "C to 1 Ru; C to 3 Ru; H to 1 Ru", "bonded_on_the_clean_face": "C to 1 Ru (×2); C to 3 Ru", "bonds_to_the_slab_Å": {"C30–Ru(s)": [2.31], "C31–Ru(s)": [2.18, 2.36, 2.37], "H33–Ru(s)": [2.01]}, "own_bonds_Å": {"Ru1–C2": 2.19, "Ru1–C5": 2.18, "C2–C5": 1.43, "C5–C6": 1.51, "Ru1–C10": 2.2, "C5–C10": 1.44, "Ru1–C12": 2.17, "C10–C12": 1.42, "Ru1–C13": 2.1, "C12–C13": 1.45, "C12–C16": 1.51, "Ru1–C20": 2.2, "Ru1–C23": 2.22, "C20–C23": 1.42, "C23–C24": 1.5, "Ru1–C28": 2.2, "C23–C28": 1.42, "C28–C30": 1.46, "C30–C31": 1.5, "C31–H32": 1.16, "C31–H33": 1.15, "C30–C34": 1.52}, "bader_charge_e": -0.25, "bader_charges_e": {"Ru1": 0.68, "C2": -0.11, "C5": -0.08, "C6": 0.02, "C10": -0.11, "C12": -0.06, "C13": -0.1, "C16": 0.03, "C20": -0.23, "C23": -0.04, "C24": 0.03, "C28": -0.11, "C30": -0.1, "C31": -0.32, "C34": 0.0}, "work_function_eV": {"the_layer_alone": 4.18, "with_it": 3.6}, "wavenumbers_cm-1": "29 43 50 62 73 95 108 122 142 168 178 179 194 196 216 232 237 257 265 295 310 328 352 367 382 402 409 410 428 435 452 470 521 534 541 574 589 731 756 783 809 813 843 850 851 872 880 898 904 933 957 960 969 976 977 990 992 1011 1014 1019 1035 1045 1101 1131 1178 1216 1237 1262 1286 1322 1335 1340 1349 1354 1358 1364 1398 1403 1418 1420 1426 1429 1435 1438 1443 1447 1467 1469 1481 2300 2471 2654 2814 2906 2918 2921 2923 2972 2974 2982 2993 2993 3006 3006 3016 3021 3021 3023 3062 3063 3108", "to_the_nearest_spectators_Å": ["C28–H(l) 2.70", "H26–H(l) 2.74", "H9–H(l) 2.80"], "structure_Å": "Ru1 0.00 0.00 3.86; C2 1.31 -0.25 5.60; H3 0.73 -0.04 6.50; H4 2.31 0.21 5.63; C5 1.23 -1.48 4.89; C6 2.47 -2.11 4.31; H7 3.27 -1.37 4.16; H8 2.87 -2.87 5.02; H9 2.29 -2.62 3.35; C10 -0.03 -2.10 4.54; H11 0.05 -2.97 3.88; C12 -1.33 -1.53 4.65; C13 -1.48 -0.27 5.34; H14 -1.12 -0.14 6.36; H15 -2.44 0.23 5.17; C16 -2.47 -2.19 3.93; H17 -2.14 -2.78 3.07; H18 -3.01 -2.86 4.63; H19 -3.19 -1.45 3.56; C20 -1.45 0.96 2.52; H21 -1.13 0.33 1.66; H22 -2.53 0.93 2.73; C23 -0.67 1.98 3.12; C24 -1.33 3.09 3.90; H25 -2.28 2.75 4.36; H26 -1.57 3.91 3.20; H27 -0.68 3.48 4.69; C28 0.74 1.92 3.08; H29 1.26 2.66 3.70; C30 1.65 1.11 2.28; C31 1.36 -0.19 1.60; H32 0.41 -0.78 1.89; H33 2.23 -0.91 1.79; C34 3.10 1.29 2.73; H35 3.80 0.71 2.10; H36 3.23 0.95 3.77; H37 3.39 2.35 2.68; Ru(s) 1.40 1.27 -0.02; Ru(s) 0.03 -1.07 -0.14; Ru(s) 2.71 -1.06 -0.15; H(l) 1.38 4.37 2.16; H(l) -4.07 4.31 2.17; H(l) 1.25 -4.95 2.20"}, "run_times": ["a search for a fragment's layers with the learned potential PET-MAD (162 atoms): 2,599 s on 16 vCPUs (AMD EPYC).", "anneals by molecular dynamics, and relaxations with a learned potential, and not DFT (112 atoms): 93 s on one shared H100.", "relaxations with a learned potential, and not DFT, 2 runs (112 to 149 atoms): 1 to 3 s each on one shared H100.", "rev-vdW-DF2 relaxation of a slab in our DFT code, 10 runs (112 to 149 atoms): 84 to 3,739 s each on 16 vCPUs (AMD EPYC, Intel Xeon).", "rev-vdW-DF2 single point on a slab in our DFT code, with a search for lower electronic states, 3 runs (112 atoms): 53 to 820 s each on 16 vCPUs (AMD EPYC).", "a search for a fragment's poses with the learned potential PET-MAD (137 atoms): 585 s on 16 vCPUs (AMD EPYC).", "a search for a fragment's poses among spectators with the learned potential PET-MAD (149 atoms): 697 s on 16 vCPUs (AMD EPYC).", "a search for spectators' places around a held fragment with the learned potential PET-MAD (149 atoms): 144 s on 16 vCPUs (AMD EPYC).", "r²SCAN+rVV10 single point on a slab in our DFT code, with a search for lower electronic states, 2 runs (112 to 149 atoms): 317 to 427 s each on 16 vCPUs (AMD EPYC).", "optB88-vdW single point on a slab in our DFT code, with a search for lower electronic states, 2 runs (112 to 149 atoms): 142 to 205 s each on 16 vCPUs (AMD EPYC).", "RPBE single point on a slab in our DFT code, with a search for lower electronic states, 2 runs (112 to 149 atoms): 80 to 162 s each on 16 vCPUs (AMD EPYC).", "a run of our DFT code that needed more memory (149 atoms): 351 s on 16 vCPUs (AMD EPYC).", "rev-vdW-DF2 single point on a slab in our DFT code, with a search for lower electronic states (149 atoms): 976 s on 32 vCPUs (Intel Xeon).", "rev-vdW-DF2 force constants of an adsorbate by finite differences in our DFT code, 7 runs (149 atoms): 1,404 to 2,346 s each on 16 vCPUs (AMD EPYC)."]}